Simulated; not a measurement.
{"formula": "TiNbCuAu", "space_group": "P4mm", "property": "electric field gradients and quadrupole couplings", "method": {"name": "r²SCAN", "program": "dft", "known_error": "These runs use's own PAW data, which differ from the ground state's."}, "notes": ["The gradients are for atoms at rest. Vzz is the tensor's principal value of largest size. A coupling is the size of eQVzz/h, for the isotope's tabulated quadrupole moment Q (Stone, IAEA, INDC(NDS)-0833, 2021).", "Spin–orbit coupling is left out, which can move the gradients at and beside Au. In our tests it moved some heavy elements' by next to nothing, and Bi's in Bi₂Se₃ by over half."], "caution": "Some of these results are doubtful; see the notes after them.", "values": {"sites": {"Ti": {"Vzz_1e21_V_per_m2": 1.58, "asymmetry": 0.0, "isotope": "49Ti", "quadrupole_coupling_size_MHz": 9.43, "highest_NQR_line_MHz": 2.02}, "Nb": {"Vzz_1e21_V_per_m2": 3.86, "asymmetry": 0.0, "isotope": "93Nb", "quadrupole_coupling_size_MHz": 29.8, "highest_NQR_line_MHz": 4.97}, "Cu": {"Vzz_1e21_V_per_m2": 0.27, "asymmetry": 0.0, "isotope": "63Cu", "quadrupole_coupling_size_MHz": 1.45, "highest_NQR_line_MHz": 0.726}, "Au": {"Vzz_1e21_V_per_m2": -15.5, "asymmetry": 0.0, "Vzz_axis": "along c (towards a neighbouring Nb)", "isotope": "197Au", "quadrupole_coupling_size_MHz": 205, "highest_NQR_line_MHz": 103}}}, "structure": {"cell": {"a": 3.245, "c": 6.036}, "sites": [["Ti", "1a", 0, 0, 0], ["Nb", "1b", 0.5, 0.5, 0.2839], ["Cu", "1a", 0, 0, 0.5161], ["Au", "1b", 0.5, 0.5, 0.755]], "relaxed_in": "r²SCAN", "starting_structure": "a calculated one from the Alexandria database"}, "ground_state": {"method": "r²SCAN", "program": "dft", "energy_above_hull_meV_per_atom": 71, "magnetic_order": "none"}, "notes_on_the_results": {"notes": ["By Löwdin's projections in the DFT code, Au's d orbitals hold 9.56 electrons, and dxy + dx²−y² − (dxz + dyz)/2 − dz² is +0.06, with z along the axis of Vzz. These counts move charge from anions to cations, so they compare only between sites with like neighbours, and to about 0.03 electron. A positive imbalance makes Vzz more positive, but uneven p orbitals, which aren't counted, often outweigh it.", "The gradient at Au is less sure than the known error says. Those of linear gold(I) were 11 to 38% too small, and those of square-planar gold(III) up to 1.9 mm/s off, most of all where the measured one is near zero.", "At Ti, Nb and Cu, a coarser mesh of k-points may change the gradient by up to a quarter, or by 0.04 × 10²¹ V/m² where it is small."]}, "run_times": {"this_property": ["r²SCAN single point with electric field gradients (4 atoms, 14,976 k-points): 1.8 min on 4 vCPUs (Intel Xeon).", "r²SCAN single point with electric field gradients on a coarser k-mesh as a check (4 atoms, 6,084 k-points): 34 s on 4 vCPUs (Intel Xeon).", "r²SCAN single point (4 atoms, 3,200 k-points): 34 s on 4 vCPUs (AMD EPYC).", "Together these used 12 vCPU-minutes."]}}